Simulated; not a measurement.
{"formula": "CuMgCoF6", "space_group": "C2/c", "property": "magnetic ground state among collinear orders", "method": {"name": "r²SCAN+U (U = 2.3 eV on Co)", "program": "dft", "known_error": "On oxides and halides with a U in our tests, it told rightly whether a magnet has a net moment or is an antiferromagnet in 158 of 184, missed measured ordered moments by 0.3 μB on average, and gave an order to 10 of 11 that really have none. Its competing phases and elements may have used any of our builds. Put on one zero, their energies agreed within 0.13 meV per atom in nine of ten, but about one magnetic run in fifty ended in another state."}, "notes": ["The moments are spins alone, and a site's is that within a sphere whose radius is about 0.4 of its atom's shortest bond.", "A label such as F3 counts that element's sites, in the structure's order."], "caution": "Some of these results are doubtful; see the notes after them.", "structure": {"cell": {"a": 5.109, "b": 8.927, "c": 8.786, "beta": 91.08}, "sites": [["Cu", "4a", 0, 0, 0], ["Mg", "4e", 0, 0.3213, 0.25], ["Co", "4e", 0, 0.6545, 0.25], ["F", "8f", 0.1554, 0.1525, 0.375], ["F", "8f", 0.1718, 0.4864, 0.3708], ["F", "8f", 0.1814, 0.1826, 0.8654]], "relaxed_in": "r²SCAN+U (U = 2.3 eV on Co)", "starting_structure": "a calculated one from the Alexandria database"}, "values": {"magnetic_order": "ferrimagnetic", "kind_of_order_is_decided_in_this_method": false, "net_moment_μB_per_formula_unit": 2.0, "magnetisation_T": 0.23, "site_moments_μB": {"Cu": -0.79, "Co": 2.6, "F3": 0.03}, "list_of_orders_from_another_structure_or_filling": [{"order": "spins opposed in 2/3 of the Co–Cu pairs at 3.67 Å and 2/3 of the Co–Co pairs at 5.27 Å", "energy_meV_per_magnetic_atom": -57}, {"order": "spins opposed in half of the Co–Cu pairs at 3.67 Å and 2/3 of the Co–Co pairs at 5.27 Å", "energy_meV_per_magnetic_atom": -57}, {"order": "spins opposed in 1/3 of the Co–Cu pairs at 3.67 Å and 2/3 of the Co–Co pairs at 5.27 Å", "energy_meV_per_magnetic_atom": -55}, {"order": "the ground state's order (spins opposed in all of the Co–Cu pairs at 3.67 Å and none of the Co–Co pairs at 5.27 Å)", "energy_meV_per_magnetic_atom": -13.3}, {"order": "parallel spins", "energy_meV_per_magnetic_atom": 0}]}, "ground_state": {"method": "r²SCAN+U", "program": "dft", "energy_above_hull_meV_per_atom": 59}, "notes_on_the_results": {"notes": ["By their coarse meshes of k-points, the list's energies can be several meV off.", "The crystal's relaxation began in space group P-31c with 18 atoms in the primitive cell, and didn't keep that symmetry.", "The magnetic order is undecided, since the lowest states are too close to rank with confidence. One of them has opposed spins and no net moment, and the values are for another. Spins are opposed in all of the Co–Cu pairs at 3.61 Å and in all at 3.67 Å.", "This is the lowest state found from 14 collinear starts. The list's distances and energies, per Cu or Co atom, are from rougher runs with fewer k-points, on the structure to which parallel spins first relaxed. With the two compared states relaxed and with the full k-points, this state lies 13.7 meV per Cu or Co atom below parallel spins. The order that is lowest in the list ends 0.1 meV per Cu or Co atom above this one. The list leaves out further states, from −53 up. In the list, the states at −13.3 and 0 are metals.", "The starting structure's symmetry leaves electrons in a partly filled degenerate level, which this order's lower symmetry splits. Parallel spins weren't found with the same distortion, so the small difference between the two may hold more than a coupling of the spins.", "The list is from before parallel spins gained 120 meV per Cu or Co atom, so its differences hold much of that gain, and aren't couplings of the spins.", "The electrons with a U may settle in several states, and this is the lowest that a search found in this cell.", "The crystal has moments on Cu, which has no U, and in our tests on such compounds the gap in r²SCAN+U was typically a third of HSE06's."]}}